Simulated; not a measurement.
{"formula": "OsSi", "space_group": "P2_13", "property": "the cohesive energy, and the share of it that comes from correlation", "method": {"name": "AFQMC on cohesion, starting from the crystal as relaxed in r²SCAN", "program": "Our DFT code; VASP 6.6.1", "as_run": ["Our DFT code calculated the energy by auxiliary-field quantum Monte Carlo (AFQMC) for the structure that r²SCAN relaxed, in a supercell of 8 atoms at one k-point, with a basis made from PBEsol's orbitals. VASP carried it to the infinite crystal by the random-phase approximation (RPA) on Hartree–Fock orbitals."], "by_quantity": ["cohesive energy: AFQMC"], "in_general": "Auxiliary-field quantum Monte Carlo (AFQMC), without a constraint, in a supercell of up to 168 electrons, carried to the infinite crystal by Hartree–Fock and the random-phase approximation (RPA). It leaves out vibrations and spin–orbit coupling. Our DFT code does the random walk, with harder atomic datasets than a ground state's, at their own cutoff. VASP gives Hartree–Fock and the RPA. Our own scripts choose the supercells, extrapolate in the basis and the k-mesh, and add the parts.", "caveats": ["The error is judged from tests against measurements, the walk's noise and the supercell's shape."]}, "notes": ["Our DFT code calculated the energy by auxiliary-field quantum Monte Carlo (AFQMC) for the structure that r²SCAN relaxed, in a supercell of 8 atoms at one k-point, with a basis made from PBEsol's orbitals. VASP carried it to the infinite crystal by the random-phase approximation (RPA) on Hartree–Fock orbitals.", "All of these leave out spin–orbit coupling, which lowers a free atom of Os. That would make a measured cohesive energy lower by up to 0.17 eV per atom, which the error doesn't include.", "The error is judged from tests against measurements, the walk's noise and the supercell's shape. Much of it cancels between two forms of one formula, whose corrections have differed by about 0.02 eV per atom in our runs. The walk had 156 orbitals, and was carried to a complete basis by walking with more for each electron in the same cell. The last part of that way is by a rule that we fitted on smaller crystals and free atoms. It adds 0.53 eV per atom to the crystal's energy, which the free atoms' calculated part largely cancels."], "caution": "Some of these results are doubtful; see the notes after them.", "values": {"cohesive_energy_by_AFQMC_in_eV_per_atom": 7.13, "correction_by_AFQMC_to_the_cohesive_energy_in_eV_per_atom": 0.36, "share_of_the_cohesive_energy_that_comes_from_correlation_in_%": 62}, "structure": {"cell": {"a": 4.758}, "sites": [["Os", "4a", 0.1264, 0.1264, 0.1264], ["Si", "4a", 0.4145, 0.4145, 0.4145]], "relaxed_in": "r²SCAN", "starting_structure": "a measured one from the Crystallography Open Database"}, "notes_on_the_results": {"notes": ["Cohesive energy by AFQMC: 7.13 ± 0.27 eV per atom, from free atoms that are calculated in the same way, without zero-point motion.", "r²SCAN itself gives 6.77 eV per atom, so the correction by AFQMC is 0.36 ± 0.27.", "That correction is under twice its error, so it doesn't quite settle whether the two methods disagree.", "On the same structure, Hartree–Fock gives 2.72 eV per atom, and with the RPA's correlation on its orbitals it gives 6.35. The walk adds 0.78 to that, since the RPA overstates the free atoms' correlation more than the crystal's. So correlation gives 62 ± 1% of the cohesive energy."], "on_the_method": {"uncertainty_of_the_calculation": {"cohesive energy": "0.27 eV per atom"}}}, "run_times": {"this_calculation": ["Our DFT code, PBEsol ground state (8 atoms, 3×3×3 k-mesh): 1 s on 4 vCPUs (Intel Xeon).", "Our DFT code, free-projection AFQMC energy with its PBEsol orbitals (8 atoms, 1 k-point, 48 correlated electrons, 156 orbitals, statistical error of 1.7 meV per atom): 3.7 min on 16 vCPUs (AMD EPYC).", "Our DFT code, free-projection AFQMC energy with its PBEsol orbitals (8 atoms, 1 k-point, 48 correlated electrons, 288 orbitals, statistical error of 2.2 meV per atom): 25 min on 32 vCPUs (Intel Xeon)."]}}